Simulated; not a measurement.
{"material": "amorphous SiO₂/largely crystalline HfO₂ with an oxide layer of Ho, at 3.6×10¹⁴ cations/cm²", "family": "thinner and thicker dipole layers between amorphous silica and largely crystalline hafnia", "design": {"dopant": "Ho", "codopant": null, "share": 50, "cations": 4}, "added_cations_1e14_per_cm2": {"Ho": 3.63}, "method": "Learned potentials made this structure. NEP89 quenched the two films, and PET-MAD relaxed them, and then, with every mass set to 25 u, melted the middle of the stack at 5000 K, held it at 3200 K for 4.5 ps, cooled it to 1400 K in 9 ps and then to 100 K, and relaxed it. r²SCAN in our DFT code at 500 eV (PAW, Γ point, dipole correction) then relaxed it for up to 12 steps, towards 0.12 eV/Å. Atoms tagged 0 stayed where the potentials put them, and those tagged 2 moved as one body. The undoped stacks' and crystalline oxides' values were calculated beforehand in our DFT code, with the same PAW files. A threshold shift is the vacuum step of a blank, which is the same stack with a layer of HfO₂, less this stack's. The learned potential is poor for open 4f shells, so it melted Y in place of Ho, and only the DFT relaxation tells the two apart. There Ho is trivalent, with its 4f electrons held in the core, so their levels are left out of the gap. The blank's layer has as many cations as this one. What HSE06 adds to the blank is taken from a blank with eight. No cell was tested for whether bonds still join the silica to the hafnia.", "check_against_measurements": "At this dose the method failed its check. With La, Al and Y, mean shifts from the blank were 0.165 V off, where predicting no shift gives 0.166, though the three came out in the measured order. From the stack with no layer, which wasn't the check's zero, they were 0.05 V off. The measured values were interpolated or scaled from other doses, and the other elements and quantities are unchecked at this one. No measured shift was compared for Ho.", "limits": "There is no silicon channel, gate metal or fixed charge, and the layer was put at the interface by hand. The potentials have no explicit long-range electrostatics. PET-MAD's energies favour large dipoles more than r²SCAN's do, so it probably exaggerates differences between layers. The slab's free faces can set its gap. The melt's height is fixed by an assumed volume for each oxide, which the added thickness mostly repeats.", "note": "This is one small glass. Its step scatters from glass to glass by 0.6 to 1.2 V, depending on the layer, so only the mean of many is a prediction. A state's shares are as our DFT code divides it among the atoms, and another division would give other shares.", "caution": "Some of these results are doubtful; see the notes after them.", "zero_of_the_shifts": "The blank only adds HfO₂ to HfO₂, which should shift nothing, yet its vacuum step lies 0.21 ± 0.05 V from that of the stack with no layer, for an unknown cause. So the zero of these shifts is unsure by about that much, and those from the blank were mostly more negative than the measured ones. This layer's mean shift is negative from the blank and positive from the stack with no layer, so the calculation doesn't show which way it moves a threshold.", "threshold_shift_of_all_cells_V": {"mean": -0.063, "standard_error": 0.062, "cells": 128, "mean_from_the_stack_with_no_layer": 0.15}, "r2SCAN": {"vacuum_step_hafnia_less_silica_eV": -1.472, "slab_gap_eV": 3.875, "highest_filled_state_shares": {"O": 0.94, "Si": 0.02, "Hf": 0.01, "Ho": 0.03}, "lowest_empty_state_shares": {"O": 0.4, "Si": 0.0, "Hf": 0.6, "Ho": 0.0}, "threshold_shift_V": 0.412, "largest_force_left_eV_per_angstrom": 0.115, "dopants": {"Ho": {"effective_coordination_number": 5.0, "oxygen_bond_angstrom": 2.219, "share_of_its_oxygens_on_Si": 0.65, "share_of_its_oxygens_on_Hf": 0.41}}, "Si_O_Si_bridges": 43, "oxygens_on_one_Si": 10, "O_O_bonds": 0}, "structure_from_the_learned_potentials": {"cell_angstrom": [10.5, 10.5, 28.0], "elements": "O O Si O O O O Si Si O O Si O O O Si O O Si Si Si O O Si O O O Si O O Si Si O O O O O Si Si O O O Si Si O O Si O O Si O O O O O O O O O Si O Si Si O O O O Si Si O O Si Hf O O O Hf Hf O O O Hf O Hf O Hf Hf O O Hf Hf O O O O Hf O O O O Hf Hf O Hf Hf O O O O O O O O O Hf Hf Hf Hf O O O O O Hf O O Hf O O O O Hf O O O Hf Hf O O O Hf O O O Ho O O O O Ho Ho O Ho O", "tags": "1000101110101100011011011111001100111011010100010001010111100101000010001122121211112122222221222112121221121122111212221221111111121222112212211111111111", "positions_angstrom": [[10.0, 3.262, 9.768], [0.514, 7.755, 8.214], [7.578, 5.099, 6.253], [5.448, 2.96, 7.607], [9.163, 1.457, 11.393], [6.96, 9.418, 6.036], [9.01, 4.707, 14.63], [9.209, 4.459, 10.565], [2.617, 0.523, 9.718], [1.35, 4.02, 5.668], [1.545, 8.156, 11.963], [0.034, 3.964, 6.653], [1.197, 1.256, 10.1], [4.904, 9.014, 12.753], [3.249, 5.728, 5.899], [6.077, 6.374, 8.506], [7.47, 6.648, 5.679], [9.752, 5.872, 9.891], [10.095, 1.677, 10.08], [3.808, 7.034, 6.663], [6.057, 4.624, 10.667], [3.711, 3.895, 13.928], [5.039, 7.69, 5.834], [7.641, 1.424, 12.077], [9.688, 2.216, 14.043], [7.89, 9.391, 10.58], [7.591, 4.123, 10.412], [2.393, 4.801, 13.802], [6.71, 7.757, 7.94], [0.316, 5.029, 7.844], [6.67, 10.316, 9.908], [4.28, 9.174, 11.289], [4.504, 6.445, 8.037], [2.979, 3.756, 7.74], [2.251, 5.731, 15.122], [3.212, 10.394, 11.092], [9.519, 4.295, 12.13], [4.164, 3.02, 8.564], [9.906, 3.784, 13.659], [5.765, 4.949, 12.228], [4.05, 3.232, 5.416], [1.804, 6.271, 9.923], [5.555, 2.891, 6.0], [0.527, 8.319, 13.21], [9.461, 0.794, 8.847], [3.743, 1.508, 8.972], [9.966, 0.881, 7.317], [6.624, 1.154, 10.831], [0.534, 10.145, 7.005], [2.902, 4.169, 6.148], [2.411, 9.718, 8.744], [6.101, 6.17, 10.082], [6.595, 4.036, 5.488], [1.038, 3.945, 13.672], [0.008, 2.388, 7.04], [7.629, 7.746, 12.759], [5.359, 9.406, 10.099], [2.658, 5.792, 12.474], [3.786, 7.616, 10.983], [0.559, 6.25, 8.855], [9.084, 4.483, 6.087], [8.217, 9.136, 12.164], [1.488, 8.949, 7.658], [4.838, 3.817, 9.884], [8.576, 0.774, 6.507], [6.12, 1.372, 5.825], [6.996, 5.216, 7.788], [7.029, 0.372, 6.762], [2.368, 6.891, 11.329], [2.605, 8.134, 6.772], [6.599, 0.377, 8.386], [6.583, 7.89, 6.315], [1.586, 2.085, 17.241], [3.386, 9.096, 18.998], [6.523, 5.561, 22.576], [1.604, 0.313, 20.77], [4.254, 3.794, 18.37], [2.715, 9.06, 21.052], [8.074, 3.753, 17.099], [9.381, 3.811, 20.572], [8.091, 7.069, 16.952], [1.635, 5.526, 16.978], [8.253, 0.597, 16.816], [9.584, 3.865, 18.453], [4.081, 2.063, 22.54], [1.374, 9.009, 16.623], [0.129, 0.309, 22.157], [4.134, 0.313, 20.576], [9.33, 2.062, 22.532], [2.718, 2.062, 21.061], [7.965, 5.56, 21.048], [9.328, 5.565, 22.528], [6.525, 9.056, 22.577], [5.404, 2.126, 18.775], [1.272, 2.061, 22.584], [5.38, 0.307, 22.161], [4.132, 3.81, 20.577], [0.242, 9.078, 18.356], [9.799, 9.278, 12.63], [6.851, 3.808, 20.769], [4.122, 7.265, 18.429], [5.378, 7.307, 22.154], [0.001, 6.897, 13.6], [5.379, 3.808, 22.162], [7.967, 2.059, 21.054], [8.189, 5.539, 18.915], [6.397, 5.899, 15.021], [1.602, 3.81, 20.771], [2.92, 5.515, 18.808], [5.583, 7.925, 17.295], [9.379, 7.309, 20.565], [6.851, 0.309, 20.767], [0.214, 5.601, 18.61], [2.68, 7.497, 17.062], [6.874, 2.039, 17.422], [0.126, 3.81, 22.16], [7.141, 9.121, 16.955], [2.715, 5.562, 21.054], [1.271, 5.563, 22.578], [9.383, 0.314, 20.569], [7.039, 2.485, 13.084], [4.129, 7.308, 20.57], [6.524, 2.057, 22.58], [4.144, 0.382, 18.416], [8.197, 2.009, 18.967], [2.893, 2.036, 18.887], [9.592, 0.34, 18.39], [5.761, 0.191, 17.175], [2.758, 0.264, 16.951], [5.669, 3.539, 16.579], [0.22, 2.028, 18.714], [0.126, 7.31, 22.152], [8.182, 9.122, 18.754], [1.598, 7.311, 20.76], [4.081, 9.058, 22.527], [7.965, 9.059, 21.046], [6.872, 5.413, 17.054], [8.134, 9.006, 15.272], [6.849, 7.31, 20.759], [1.273, 9.057, 22.577], [9.564, 7.237, 18.375], [9.33, 9.061, 22.522], [4.08, 5.563, 22.532], [0.296, 0.479, 16.596], [5.603, 7.016, 13.044], [7.713, 0.006, 12.954], [2.888, 3.691, 16.936], [0.414, 3.773, 16.87], [0.919, 9.206, 14.583], [5.785, 3.82, 14.174], [9.461, 0.258, 14.699], [5.401, 5.498, 18.38], [8.751, 6.82, 14.728], [0.189, 7.213, 16.588]]}, "structure_after_r2SCAN": {"cell_angstrom": [10.5, 10.5, 28.0], "elements": "O O Si O O O O Si Si O O Si O O O Si O O Si Si Si O O Si O O O Si O O Si Si O O O O O Si Si O O O Si Si O O Si O O Si O O O O O O O O O Si O Si Si O O O O Si Si O O Si Hf O O O Hf Hf O O O Hf O Hf O Hf Hf O O Hf Hf O O O O Hf O O O O Hf Hf O Hf Hf O O O O O O O O O Hf Hf Hf Hf O O O O O Hf O O Hf O O O O Hf O O O Hf Hf O O O Hf O O O Ho O O O O Ho Ho O Ho O", "tags": "1000101110101100011011011111001100111011010100010001010111100101000010001122121211112122222221222112121221121122111212221221111111121222112212211111111111", "positions_angstrom": [[10.106, 3.255, 9.837], [0.514, 7.755, 8.214], [7.578, 5.099, 6.253], [5.448, 2.96, 7.607], [9.25, 1.401, 11.384], [6.96, 9.418, 6.036], [9.437, 4.648, 14.679], [9.222, 4.436, 10.544], [2.658, 0.5, 9.723], [1.35, 4.02, 5.668], [1.705, 8.046, 11.652], [0.034, 3.964, 6.653], [1.237, 1.216, 10.107], [4.91, 8.859, 12.722], [3.249, 5.728, 5.899], [6.077, 6.374, 8.506], [7.47, 6.648, 5.679], [9.812, 5.868, 9.94], [10.158, 1.654, 10.07], [3.808, 7.034, 6.663], [6.128, 4.538, 10.552], [3.693, 3.448, 13.403], [5.039, 7.69, 5.834], [7.741, 1.32, 12.058], [9.826, 2.124, 13.902], [7.994, 9.376, 10.393], [7.644, 4.057, 10.215], [2.515, 4.525, 13.331], [6.71, 7.757, 7.94], [0.316, 5.029, 7.844], [6.729, 10.311, 9.875], [4.337, 9.122, 11.255], [4.504, 6.445, 8.037], [2.979, 3.756, 7.74], [2.48, 5.416, 14.675], [3.271, 10.347, 11.08], [9.271, 4.315, 12.153], [4.164, 3.02, 8.564], [10.017, 3.687, 13.527], [5.876, 4.779, 12.112], [4.05, 3.232, 5.416], [1.931, 6.175, 9.713], [5.555, 2.891, 6.0], [0.674, 8.176, 12.877], [9.461, 0.794, 8.847], [3.743, 1.508, 8.972], [9.966, 0.881, 7.317], [6.709, 1.132, 10.818], [0.534, 10.145, 7.005], [2.902, 4.169, 6.148], [2.411, 9.718, 8.744], [6.149, 6.131, 10.081], [6.595, 4.036, 5.488], [1.088, 3.828, 13.09], [0.008, 2.388, 7.04], [7.707, 7.615, 12.434], [5.441, 9.402, 10.112], [2.904, 5.63, 12.136], [3.95, 7.565, 10.789], [0.559, 6.25, 8.855], [9.084, 4.483, 6.087], [8.331, 9.03, 11.946], [1.488, 8.949, 7.658], [4.841, 3.808, 9.851], [8.576, 0.774, 6.507], [6.12, 1.372, 5.825], [6.996, 5.216, 7.788], [7.029, 0.372, 6.762], [2.56, 6.787, 11.074], [2.605, 8.134, 6.772], [6.599, 0.377, 8.386], [6.583, 7.89, 6.315], [1.911, 1.834, 16.792], [3.615, 8.846, 18.506], [6.834, 5.305, 22.094], [1.914, 0.057, 20.288], [4.576, 3.553, 17.902], [3.026, 8.804, 20.57], [8.362, 3.448, 16.691], [9.691, 3.555, 20.09], [8.364, 6.847, 16.488], [1.917, 5.291, 16.549], [8.568, 0.335, 16.369], [9.901, 3.601, 17.984], [4.391, 1.807, 22.058], [1.702, 8.761, 16.216], [0.439, 0.053, 21.675], [4.444, 0.057, 20.094], [9.64, 1.806, 22.049], [3.028, 1.806, 20.579], [8.275, 5.304, 20.566], [9.638, 5.309, 22.045], [6.835, 8.8, 22.094], [5.711, 1.871, 18.323], [1.582, 1.805, 22.102], [5.69, 0.051, 21.679], [4.442, 3.554, 20.095], [0.556, 8.844, 17.926], [9.933, 9.135, 12.318], [7.161, 3.552, 20.287], [4.422, 7.026, 17.948], [5.689, 7.052, 21.672], [0.16, 6.74, 13.211], [5.689, 3.553, 21.68], [8.277, 1.804, 20.572], [8.498, 5.289, 18.429], [6.567, 5.69, 14.637], [1.912, 3.555, 20.289], [3.223, 5.265, 18.336], [5.866, 7.782, 16.898], [9.689, 7.053, 20.083], [7.162, 0.053, 20.285], [0.507, 5.348, 18.155], [3.032, 7.231, 16.534], [7.169, 1.77, 16.971], [0.437, 3.554, 21.678], [7.456, 8.894, 16.512], [3.025, 5.306, 20.572], [1.581, 5.307, 22.096], [9.693, 0.058, 20.087], [7.147, 2.318, 13.126], [4.44, 7.052, 20.088], [6.834, 1.801, 22.098], [4.451, 0.118, 17.935], [8.503, 1.72, 18.501], [3.211, 1.777, 18.415], [9.912, 0.101, 17.949], [6.073, -0.044, 16.717], [3.085, 0.026, 16.472], [5.943, 3.299, 16.178], [0.543, 1.782, 18.273], [0.436, 7.054, 21.67], [8.494, 8.871, 18.298], [1.908, 7.055, 20.278], [4.392, 8.802, 22.045], [8.275, 8.803, 20.564], [7.23, 5.132, 16.6], [8.497, 8.771, 14.858], [7.159, 7.054, 20.277], [1.583, 8.801, 22.094], [9.863, 6.998, 17.897], [9.641, 8.805, 22.04], [4.39, 5.307, 22.05], [0.612, 0.244, 16.18], [5.711, 6.868, 12.776], [7.84, -0.152, 12.822], [3.223, 3.434, 16.466], [0.75, 3.508, 16.439], [1.141, 9.039, 14.208], [5.7, 3.601, 13.936], [9.747, 0.084, 14.383], [5.708, 5.278, 17.867], [8.858, 6.629, 14.232], [0.534, 6.998, 16.191]]}, "notes_on_the_results": {"known_limit": "Where our DFT code holds a lanthanide's 4f shell in the core, it uses pslibrary's PAW files with an added f projector. That projector was set by agreement with VASP, so a repeat in VASP isn't wholly independent. "}, "run_times": ["melt and quench of 2 cells with the learned potential PET-MAD, 64 runs (154 atoms): 1,901 to 5,498 s each on 4 vCPUs (AMD EPYC, Intel Xeon).", "r²SCAN relaxation in our DFT code, 128 runs (154 atoms): 103 to 530 s each on 16 vCPUs (AMD EPYC, Intel Xeon).", "HSE06 single point in our DFT code, 4 runs (154 atoms): 610 to 1,066 s each on 16 vCPUs (AMD EPYC, Intel Xeon)."]}